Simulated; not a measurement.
{"formula": "K2IrBr6", "space_group": "Fm-3m", "property": "band gap", "method": {"name": "HSE06, without phonons or spin–orbit coupling", "program": "dft", "known_error": "In our tests HSE06 and r²SCAN disagreed on which magnets are half-metals, as on Co₂MnSi and Co₂FeSi, and we have no test of one spin's gap against measurement."}, "notes": ["HSE06 exaggerates a metal's splitting of the spins, and can make a half-metal of one that really has no such gap, or no moments.", "The calculation keeps the crystal's symmetry, so it could miss a gap that needs orbitals or charges to order, or atoms to pair.", "Spin–orbit coupling, which is left out, can open a gap in a partly filled 4d or 5d shell.", "An atomic sphere holds only a third to three quarters of a 4d or 5d ion's spin.", "The remaining notes are on the crystal's structure and ground state.", "Without a U, r²SCAN+rVV10 can turn an insulating oxide or halide with moments into a metal.", "The magnetic orders were compared without spin–orbit coupling, which is strong on Ir, and can change which is lowest.", "r²SCAN+rVV10 can give a metal moments that are too large, or that the real one lacks, and can choose the wrong order."], "caution": "The crystal's structure or ground state is in some doubt; see the notes after the results.", "values": {"band_gap_eV": 0.0, "gap_of_one_spin_eV": 2.77, "sizes_of_the_largest_moments_within_atomic_spheres_μB": {"Ir": 0.52}}, "structure": {"cell": {"a": 10.167}, "sites": [["K", "8c", 0.25, 0.25, 0.25], ["Ir", "4a", 0, 0, 0], ["Br", "24e", 0.2432, 0, 0]], "relaxed_in": "r²SCAN+rVV10", "starting_structure": "a calculated one from the Materials Cloud three-dimensional crystals database, as copied in the data set Massive Atomic Diversity"}, "ground_state": {"method": "r²SCAN+rVV10", "program": "dft", "energy_above_hull_meV_per_atom": 8, "band_gap_eV": 0.0, "band_gap_with_spin_orbit_eV": 0.0, "magnetic_order": "ferromagnetic"}, "notes_on_the_results": {"notes": ["It is a half-metal in HSE06: the majority spin has a gap of 2.77 eV, with the Fermi level about 0.5 eV above the gap's lower edge.", "In r²SCAN+rVV10 it is a half-metal too.", "The remaining notes are on the crystal's structure and ground state.", "The crystal lies 8 meV per atom above another structure of this formula, one built by analogy with a form of K₂SnBr₆, in space group P4/mnc.", "The Ir ions lie on a symmetry axis and, by a rough count from the net moment, may have their d level partly filled. Uniform strains that split it led to no clearly lower state, but no run started from a Jahn–Teller distortion that alternates from ion to ion. So r²SCAN+rVV10 could have missed a gap that needs such a distortion, or an order of the orbitals or charges.", "Spin–orbit coupling takes the ground state's largest spin moment from 0.51 to 0.19 μB."]}, "run_times": {"this_property": ["HSE06 single point with band energies, 2 runs (9 atoms, 4×4×4 k-mesh, bands at 3 k-points, spin-polarised): 63 to 79 s each on 16 vCPUs (AMD EPYC).", "PBEsol+U single point, 6 runs (9 atoms, 2×2×2 k-mesh, spin-polarised): 3 to 5 s each on 4 vCPUs (AMD EPYC), summing to 27 s.", "PBEsol+U search for the lowest filling of the orbitals (9 atoms, 2×2×2 k-mesh, spin-polarised, light settings): 7 s on 4 vCPUs (AMD EPYC).", "Together these used 40 vCPU-minutes."]}}